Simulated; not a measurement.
{"series": "Reduction of Mo(IV) with n × chloride, at a net charge of 0, to Mo(III), with a proton for each electron", "what_changes": "the number of ligands, n", "about": "These values are gathered from the members' own records, and the series may have further members that aren't given here. A pair of members is compared in the methods that have both. The methods disagree on it if two put it in opposite orders, each by more than any stated margin, and it's otherwise too close to tell if one is within that margin. Signs are counted likewise. A percentage is null where the mean size is within the margin. Agreement between methods doesn't show that they're right.", "quantities": [{"quantity": "standard potential against the hydrogen electrode, in V, with 12 outer waters", "methods_and_checks": ["Single points in def2-TZVPD and SMD water, with any CCSD(T) in a local approximation (DLPNO) and near its basis limit, on B3LYP-D4's structures and vibrations of the lowest forms that a learned potential proposed, at 25 °C. Any CCSD(T) has ωB97M-V's outer waters. All methods share their arrangements, which scatter by about 6 kJ/mol a solute, so small differences between members may be chance. Against 76 potentials that were measured, or follow from measured constants, ωB97M-V's values with 12 outer waters were 0.20 V off on average (34% of their mean size), with a mean error of +0.12. The other methods' average misses were: PBE0-D3(BJ) 0.19, r²SCAN-D4 0.31, CCSD(T) 0.08 (on 12). Between like-charged cases that differ only in the ion or the ligand, the 104 changes were off by 35% of their measured mean size, and 96% of the 83 of 0.2 V or more had the right sign. Within one oxidation state, the 46 changes were off by 14% of their measured mean size, and 100% of the 35 of 0.2 V or more had the right sign. The check of ωB97M-V, whose marks were 0.3 V, 50% and 85%, was passed."], "members": [{"member": "n = 1", "note": "[MoCl(OH)₃(H₂O)₂] + H⁺ + e⁻ ⇌ [MoCl(OH)₂(H₂O)₃].", "ωB97M-V": 0.01, "PBE0-D3(BJ)": -0.04, "r²SCAN-D4": -0.33}, {"member": "n = 2", "note": "[MoOCl₂(H₂O)₃] + H⁺ + e⁻ ⇌ [MoCl₂(OH)(H₂O)₃].", "ωB97M-V": 0.22, "PBE0-D3(BJ)": 0.35, "r²SCAN-D4": 0.21}, {"member": "n = 3", "note": "[MoCl₃(OH)(H₂O)₂] + H⁺ + e⁻ ⇌ [MoCl₃(H₂O)₃].", "ωB97M-V": 0.53, "PBE0-D3(BJ)": 0.38, "r²SCAN-D4": 0.08}], "agreement": {"margin": 0.05, "all methods": {"on_each_member's_sign": {"agree": 2, "disagree": 0, "too_close_to_tell": 1}, "on_each_pair's_order": {"agree": 2, "disagree": 1}}, "PBE0-D3(BJ) against ωB97M-V": {"on_each_member's_sign": {"agree": 2, "disagree": 0, "too_close_to_tell": 1}, "on_each_pair's_order": {"agree": 2, "disagree": 0, "too_close_to_tell": 1}, "mean_difference": -0.0233, "mean_absolute_difference_as_percent_of_the_mean_size": 43.4, "mean_absolute_difference_in_changes_between_members_as_percent_of_their_mean_size": 53.8}, "r²SCAN-D4 against ωB97M-V": {"on_each_member's_sign": {"agree": 2, "disagree": 0, "too_close_to_tell": 1}, "on_each_pair's_order": {"agree": 2, "disagree": 1}, "mean_difference": -0.267, "mean_absolute_difference_as_percent_of_the_mean_size": 105.3, "mean_absolute_difference_in_changes_between_members_as_percent_of_their_mean_size": 84.6}}}, {"quantity": "standard potential against the hydrogen electrode, in V, with no outer waters", "methods_and_checks": ["Single points in def2-TZVPD and SMD water, with any CCSD(T) in a local approximation (DLPNO) and near its basis limit, on B3LYP-D4's structures and vibrations of the lowest forms that a learned potential proposed, at 25 °C. Each species' form was chosen by ωB97M-V, allowing for outer waters, and so needn't be its lowest without them, or in another method. Against 76 potentials that were measured, or follow from measured constants, ωB97M-V's values with no outer waters were 0.47 V off on average (83% of their mean size), with a mean error of +0.43. The other methods' average misses were: PBE0-D3(BJ) 0.36, r²SCAN-D4 0.27, LC-ωPBE-D3(BJ) 0.44, CCSD(T) 0.29 (on 12). Between like-charged cases that differ only in the ion or the ligand, the 104 changes were off by 29% of their measured mean size, and 99% of the 83 of 0.2 V or more had the right sign. Within one oxidation state, the 46 changes were off by 18% of their measured mean size, and 100% of the 35 of 0.2 V or more had the right sign. The check of ωB97M-V, whose marks were 0.3 V, 50% and 85%, was missed."], "members": [{"member": "n = 1", "note": "[MoCl(OH)₃(H₂O)₂] + H⁺ + e⁻ ⇌ [MoCl(OH)₂(H₂O)₃].", "ωB97M-V": -0.26, "PBE0-D3(BJ)": -0.38, "r²SCAN-D4": -0.66, "LC-ωPBE-D3(BJ)": -0.22}, {"member": "n = 2", "note": "[MoOCl₂(H₂O)₃] + H⁺ + e⁻ ⇌ [MoCl₂(OH)(H₂O)₃].", "ωB97M-V": 0.03, "PBE0-D3(BJ)": 0.13, "r²SCAN-D4": 0.01, "LC-ωPBE-D3(BJ)": 0.28}, {"member": "n = 3", "note": "[MoCl₃(OH)(H₂O)₂] + H⁺ + e⁻ ⇌ [MoCl₃(H₂O)₃].", "ωB97M-V": 0.56, "PBE0-D3(BJ)": 0.41, "r²SCAN-D4": 0.13, "LC-ωPBE-D3(BJ)": 0.63}], "agreement": {"margin": 0.05, "all methods": {"on_each_member's_sign": {"agree": 2, "disagree": 0, "too_close_to_tell": 1}, "on_each_pair's_order": {"agree": 3, "disagree": 0}}, "PBE0-D3(BJ) against ωB97M-V": {"on_each_member's_sign": {"agree": 2, "disagree": 0, "too_close_to_tell": 1}, "on_each_pair's_order": {"agree": 3, "disagree": 0}, "mean_difference": -0.0567, "mean_absolute_difference_as_percent_of_the_mean_size": 43.5, "mean_absolute_difference_in_changes_between_members_as_percent_of_their_mean_size": 30.5}, "r²SCAN-D4 against ωB97M-V": {"on_each_member's_sign": {"agree": 2, "disagree": 0, "too_close_to_tell": 1}, "on_each_pair's_order": {"agree": 3, "disagree": 0}, "mean_difference": -0.283, "mean_absolute_difference_as_percent_of_the_mean_size": 100.0, "mean_absolute_difference_in_changes_between_members_as_percent_of_their_mean_size": 50.0}, "LC-ωPBE-D3(BJ) against ωB97M-V": {"on_each_member's_sign": {"agree": 2, "disagree": 0, "too_close_to_tell": 1}, "on_each_pair's_order": {"agree": 3, "disagree": 0}, "mean_difference": 0.12, "mean_absolute_difference_as_percent_of_the_mean_size": 42.4, "mean_absolute_difference_in_changes_between_members_as_percent_of_their_mean_size": 25.6}}}]}